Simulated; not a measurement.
{"material": "amorphous BaTiO₃ on InP", "family": "amorphous insulators on silicon, germanium and other cubic channels", "design": {"channel": "InP", "host": "Ti", "guest": "Ba", "share": 0.5, "nitrogen": 0}, "what": "one cell of amorphous BaTiO₃", "formula": "Ba20Ti20O60", "method": "Quenched from the melt with the learned potential PET-MAD, which also gave the vibrations, and relaxed with its cell in r²SCAN (our DFT code). The gap with vibrations is from one snapshot, so its difference from the gap at rest is noisy. A gap is at Γ. It passes over one filled level for every 20 anions, and up to as many empty ones that are spread over fewer than ten atoms. The optical permittivity is from r²SCAN in VASP.", "check_against_measurements": {"summary": "This method failed its check, against internal photoemission from one group on 12 channels and photoemission from seven groups on silicon. Between channels, a change in the insulator's conduction edge over the channel's valence edge was 0.68 eV off (root mean square), where 0.5 was allowed and predicting no change gives 0.70. A change of insulator was 0.69 eV off for electrons, against 0.64, and 0.87 for holes, against 0.92. Without silica, both were about twice as far off as predicting no change. Against internal photoemission, the conduction edges of insulators other than silica lay 0.5 eV too low on silicon, on average, and 0.5 eV too high on germanium. Barriers for holes were 0.7 eV too high on average, and Al₂O₃'s and HfO₂'s on silicon 0.9 to 2.3 eV too high. Nine of the alloy channels weren't compared, SiGe among them. The channel's gap, which the barrier for electrons subtracts, is unchecked, as are the density, the permittivity and the bonds.", "properties": {}}, "caveats": ["By our own rule, a cell is partly crystallised if its cations' strongest Bragg peak is over half a perfect crystal's. Glassy ones have 0.15 to 0.4 of it, and some lie between.", "The hybrid's gaps of these glasses can miss those of real films by about 2 eV either way. Silica's is 9.9 eV against a measured 8.9 (Afanas'ev and Stesmans, 2000)."], "quench_ps": 14.1, "partly_crystallised": false, "density_g_cm3": 4.21, "optical_permittivity_zz": 3.373, "gap_ev": {"r2scan": 3.764, "hse06": 4.818, "dielectric_dependent_pbe0": 5.978, "dielectric_dependent_pbe0_with_vibrations": 5.896}, "cations": {"Ba": {"anions_around": 6.35, "median_bond_angstrom": 2.762}, "Ti": {"anions_around": 4.4, "median_bond_angstrom": 1.851}}, "largest_force_left_ev_angstrom": 0.063, "structure_from_learned_potential": {"lattice_angstrom": [[12.286, 0.0, 0.0], [0.0, 12.286, 0.0], [0.0, 0.0, 12.286]], "sites_fractional": [["O", 0.6243, 0.0662, 0.5206], ["Ti", 0.4741, 0.6971, 0.6426], ["O", 0.3787, 0.6244, 0.1578], ["O", 0.1492, 0.2755, 0.2272], ["Ba", 0.591, 0.189, 0.2181], ["Ti", 0.5726, 0.6938, 0.3674], ["O", 0.6141, 0.6492, 0.209], ["Ti", 0.5076, 0.5484, 0.1933], ["O", 0.7935, 0.0713, 0.2331], ["O", 0.5148, 0.8116, 0.8936], ["Ba", 0.9905, 0.1409, 0.3256], ["O", 0.5184, 0.2281, 0.0221], ["Ti", 0.8183, 0.9758, 0.1244], ["O", 0.4759, 0.704, 0.4959], ["O", 0.9582, 0.6926, 0.9867], ["Ba", 0.5121, 0.8236, 0.113], ["Ba", 0.8412, 0.7036, 0.1891], ["Ba", 0.8058, 0.4266, 0.4067], ["O", 0.8228, 0.0629, 0.992], ["Ba", 0.1496, 0.7233, 0.6744], ["O", 0.5268, 0.3954, 0.1715], ["O", 0.1631, 0.8989, 0.4973], ["Ti", 0.8674, 0.7053, 0.8673], ["Ba", 0.1477, 0.9416, 0.1233], ["O", 0.8844, 0.2993, 0.9949], ["O", 0.1403, 0.9428, 0.7245], ["O", 0.6768, 0.379, 0.9761], ["O", 0.3346, 0.3189, 0.6876], ["O", 0.2984, 0.8207, 0.2228], ["Ti", 0.0468, 0.8455, 0.4149], ["Ti", 0.5344, 0.3935, 0.0196], ["O", 0.8048, 0.1379, 0.6867], ["Ba", 0.3757, 0.6012, 0.8921], ["O", 0.1607, 0.6542, 0.0996], ["O", 0.4257, 0.1201, 0.3318], ["O", 0.4313, 0.3976, 0.9013], ["O", 0.205, 0.0727, 0.3152], ["O", 0.0986, 0.7556, 0.3084], ["O", 0.1327, 0.331, 0.9986], ["Ti", 0.0881, 0.6182, 0.4098], ["Ba", 0.3378, 0.9399, 0.8286], ["Ba", 0.1735, 0.2081, 0.788], ["Ba", 0.8109, 0.6913, 0.5893], ["O", 0.8231, 0.5766, 0.8235], ["O", 0.9817, 0.537, 0.3556], ["O", 0.3905, 0.1611, 0.8521], ["Ti", 0.6261, 0.8386, 0.8089], ["O", 0.7459, 0.5019, 0.5743], ["Ba", 0.0755, 0.4633, 0.1771], ["Ti", 0.3856, 0.1424, 0.0122], ["O", 0.9993, 0.1347, 0.8703], ["O", 0.4576, 0.5609, 0.6888], ["O", 0.18, 0.8216, 0.9381], ["O", 0.8979, 0.2534, 0.4862], ["O", 0.5364, 0.829, 0.3254], ["O", 0.8674, 0.5032, 0.1103], ["O", 0.3612, 0.7681, 0.7032], ["Ti", 0.7029, 0.0334, 0.6361], ["Ba", 0.6524, 0.4755, 0.7395], ["O", 0.7622, 0.3205, 0.2062], ["O", 0.2127, 0.5785, 0.3176], ["O", 0.7152, 0.8753, 0.1458], ["Ba", 0.4423, 0.1908, 0.5391], ["O", 0.2923, 0.0639, 0.6117], ["O", 0.0425, 0.109, 0.6055], ["Ti", 0.43, 0.2941, 0.7914], ["O", 0.9402, 0.9002, 0.1364], ["Ba", 0.9298, 0.9627, 0.7774], ["Ti", 0.9282, 0.2118, 0.6199], ["O", 0.1506, 0.5999, 0.8666], ["Ti", 0.2539, 0.6829, 0.2145], ["O", 0.6223, 0.9848, 0.7617], ["O", 0.3264, 0.2133, 0.1398], ["O", 0.2301, 0.115, 0.9874], ["Ti", 0.939, 0.1599, 0.9948], ["O", 0.5607, 0.2752, 0.73], ["O", 0.7131, 0.7091, 0.4022], ["Ba", 0.7243, 0.9304, 0.3829], ["O", 0.7842, 0.9215, 0.6025], ["Ti", 0.7917, 0.384, 0.0825], ["O", 0.9869, 0.3143, 0.7021], ["O", 0.0047, 0.7301, 0.4972], ["O", 0.4938, 0.5514, 0.3425], ["O", 0.0372, 0.1353, 0.1038], ["O", 0.9443, 0.9381, 0.3832], ["Ti", 0.1704, 0.2238, 0.0873], ["Ba", 0.3591, 0.926, 0.3946], ["Ti", 0.1595, 0.0105, 0.5995], ["Ba", 0.3377, 0.4833, 0.48], ["O", 0.9559, 0.7524, 0.7634], ["Ba", 0.9874, 0.4442, 0.8596], ["O", 0.1553, 0.5722, 0.5298], ["O", 0.4319, 0.0114, 0.0362], ["O", 0.6131, 0.7411, 0.6967], ["O", 0.7599, 0.8138, 0.8731], ["Ti", 0.1097, 0.6989, 0.965], ["Ba", 0.6649, 0.1664, 0.8826], ["O", 0.3081, 0.2881, 0.4068], ["Ti", 0.2937, 0.1906, 0.298], ["O", 0.5262, 0.5422, 0.0266]]}, "structure_after_r2scan": {"lattice_angstrom": [[11.852, -0.108, 0.023], [-0.108, 12.625, 0.098], [0.023, 0.098, 12.297]], "sites_fractional": [["O", 0.6027, 0.0453, 0.524], ["Ti", 0.4665, 0.705, 0.6338], ["O", 0.3728, 0.6282, 0.1538], ["O", 0.1521, 0.2688, 0.2285], ["Ba", 0.5949, 0.1993, 0.2172], ["Ti", 0.5779, 0.6897, 0.3574], ["O", 0.6162, 0.6507, 0.2016], ["Ti", 0.5035, 0.5507, 0.1875], ["O", 0.7902, 0.0673, 0.2304], ["O", 0.4985, 0.7982, 0.8928], ["Ba", 0.9877, 0.1378, 0.3257], ["O", 0.5249, 0.2367, 0.0192], ["Ti", 0.8225, 0.97, 0.1276], ["O", 0.4816, 0.6967, 0.4888], ["O", 0.95, 0.7128, 0.9865], ["Ba", 0.5126, 0.8245, 0.1094], ["Ba", 0.8507, 0.7018, 0.189], ["Ba", 0.8088, 0.4253, 0.4168], ["O", 0.8236, 0.0468, 0.9893], ["Ba", 0.1514, 0.7245, 0.6772], ["O", 0.5176, 0.4, 0.1684], ["O", 0.1699, 0.9015, 0.5021], ["Ti", 0.8615, 0.7044, 0.8642], ["Ba", 0.161, 0.9487, 0.1216], ["O", 0.8706, 0.2772, 0.9839], ["O", 0.1344, 0.9364, 0.7258], ["O", 0.6842, 0.3926, 0.9779], ["O", 0.3382, 0.324, 0.6829], ["O", 0.3083, 0.8256, 0.2204], ["Ti", 0.0536, 0.8475, 0.4179], ["Ti", 0.5357, 0.3993, 0.0183], ["O", 0.7914, 0.1235, 0.6868], ["Ba", 0.3716, 0.6056, 0.8989], ["O", 0.1471, 0.6625, 0.1112], ["O", 0.4327, 0.1224, 0.3356], ["O", 0.4345, 0.4043, 0.8954], ["O", 0.2053, 0.0706, 0.3205], ["O", 0.1118, 0.7596, 0.3138], ["O", 0.1368, 0.3296, 0.0028], ["Ti", 0.0902, 0.6232, 0.4119], ["Ba", 0.343, 0.9483, 0.8212], ["Ba", 0.1719, 0.211, 0.7806], ["Ba", 0.8066, 0.6931, 0.5845], ["O", 0.8231, 0.5749, 0.8265], ["O", 0.981, 0.5447, 0.3511], ["O", 0.3982, 0.168, 0.8485], ["Ti", 0.6144, 0.8296, 0.8085], ["O", 0.7338, 0.5079, 0.5725], ["Ba", 0.0964, 0.4591, 0.1855], ["Ti", 0.3926, 0.1447, 0.0088], ["O", 0.0045, 0.122, 0.8706], ["O", 0.4255, 0.5782, 0.6884], ["O", 0.1888, 0.82, 0.9424], ["O", 0.8873, 0.2454, 0.4883], ["O", 0.5396, 0.8229, 0.3205], ["O", 0.9049, 0.4846, 0.0782], ["O", 0.3638, 0.7984, 0.6745], ["Ti", 0.6865, 0.0182, 0.6394], ["Ba", 0.6405, 0.4924, 0.743], ["O", 0.7745, 0.3318, 0.2082], ["O", 0.2199, 0.5857, 0.3244], ["O", 0.7218, 0.8665, 0.1506], ["Ba", 0.4435, 0.194, 0.5408], ["O", 0.2881, 0.0711, 0.6264], ["O", 0.036, 0.1045, 0.6114], ["Ti", 0.4342, 0.3006, 0.7896], ["O", 0.9508, 0.9029, 0.1493], ["Ba", 0.9214, 0.9576, 0.7817], ["Ti", 0.9174, 0.2024, 0.6226], ["O", 0.1429, 0.6047, 0.8772], ["Ti", 0.2506, 0.6937, 0.22], ["O", 0.6037, 0.9735, 0.7662], ["O", 0.3331, 0.2044, 0.1417], ["O", 0.2329, 0.1195, 0.9844], ["Ti", 0.9391, 0.1475, 0.9924], ["O", 0.5708, 0.2886, 0.7298], ["O", 0.7238, 0.7091, 0.3905], ["Ba", 0.7232, 0.9276, 0.3832], ["O", 0.7709, 0.9111, 0.6079], ["Ti", 0.8058, 0.3784, 0.0757], ["O", 0.9726, 0.3024, 0.7069], ["O", 0.0074, 0.733, 0.4983], ["O", 0.4965, 0.5495, 0.3375], ["O", 0.0378, 0.1316, 0.105], ["O", 0.9473, 0.9382, 0.3938], ["Ti", 0.1732, 0.2215, 0.0878], ["Ba", 0.3718, 0.9282, 0.4001], ["Ti", 0.1558, 0.009, 0.6042], ["Ba", 0.3404, 0.4838, 0.4869], ["O", 0.9482, 0.7538, 0.7569], ["Ba", 0.9877, 0.4414, 0.8652], ["O", 0.1521, 0.5734, 0.5336], ["O", 0.4424, 0.0173, 0.0293], ["O", 0.609, 0.7321, 0.6991], ["O", 0.7491, 0.807, 0.8759], ["Ti", 0.1068, 0.705, 0.9724], ["Ba", 0.6721, 0.1728, 0.8773], ["O", 0.3077, 0.2846, 0.4078], ["Ti", 0.2953, 0.1881, 0.3011], ["O", 0.5275, 0.5445, 0.0242]]}, "run_times": ["r²SCAN and HSE06 on the channel's crystal in our DFT code (8 atoms): 28 s on 16 vCPUs (AMD EPYC).", "melt, quench and vibrations of the glass with PET-MAD, 6 runs (100 atoms): 1,839 to 3,179 s each on 4 vCPUs (AMD EPYC).", "r²SCAN relaxation of the glass in our DFT code, 6 runs (100 atoms): 161 to 1,033 s each on 16 vCPUs (AMD EPYC, Intel Xeon).", "levels of the glass in our DFT code, once with HSE06 and twice with dielectric-dependent PBE0, 6 runs (100 atoms): 462 to 707 s each on 16 vCPUs (AMD EPYC, Intel Xeon).", "melt and quench of the insulator on the channel with PET-MAD, 10 runs (235 atoms): 760 to 1,197 s each on 16 vCPUs (AMD EPYC, Intel Xeon).", "r²SCAN relaxation of the stack in our DFT code, 10 runs (235 atoms): 251 to 952 s each on 16 vCPUs (AMD EPYC, Intel Xeon)."]}